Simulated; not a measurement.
{"formula": "CsKGeBr4", "space_group": "I4mm", "property": "refractive index and optical absorption", "method": {"name": "r²SCAN+rVV10 by independent particles, moved to HSE06's gap, without excitons, local fields, phonons or spin–orbit coupling", "program": "dft", "known_error": "In our tests on 54 crystals with direct gaps over 1.2 eV, it missed the refractive index measured below the gap by 3% on average, while Abbe numbers were about a quarter too high, and absorption near the edge was often only half the measured."}, "notes": ["The onsets share the error of HSE06's gap. In our tests on 31 oxides and halides of Zn, Cd, Ga, In, Ge, Sn or Sb, HSE06's gap was nearly always narrower than the measured one, by 0.55 eV on average.", "Coordinates of k are in the reciprocal axes of the conventional cell.", "The remaining notes are on the crystal's structure and ground state.", "The gap of a halide in r²SCAN+rVV10 is typically 25 to 35% too narrow, by our tests."], "caution": "Some of these results are doubtful; see the notes after them.", "values": {"refractive_index_at_long_wavelengths": 2.17, "electronic_permittivity": 4.73, "refractive_index_at_589_nm": 2.31, "refractive_index_at_589_nm_by_polarisation": {"across c": 2.45, "along c": 2.02}, "birefringence_at_long_wavelengths": 0.348, "birefringence_at_589_nm": 0.432, "abbe_number": null, "onset_of_direct_absorption_at_1_per_μm_eV": 1.67, "onset_above_band_gap_eV": 0.0, "onset_of_direct_absorption_at_10_per_μm_eV": 2.03, "direct_absorption_at_589_nm_per_μm": 10, "efficiency_of_an_ideal_solar_cell_0.5_μm_thick_by_direct_absorption_percent": 29.3}, "structure": {"cell": {"a": 5.424, "c": 17.201}, "sites": [["Cs", "2a", 0, 0, 0], ["K", "2a", 0, 0, 0.2795], ["Ge", "2a", 0, 0, 0.6447], ["Br", "2a", 0, 0, 0.4703], ["Br", "2a", 0, 0, 0.7989], ["Br", "4b", 0, 0.5, 0.1475]], "relaxed_in": "r²SCAN+rVV10", "starting_structure": "a calculated one from the Alexandria database"}, "ground_state": {"method": "r²SCAN+rVV10", "program": "dft", "energy_above_hull_meV_per_atom": 50, "magnetic_order": "none"}, "notes_on_the_results": {"notes": ["Every transition is moved up by 0.37 eV, which makes the least direct gap 1.67 eV, as in HSE06. That is also its band gap.", "The transition across r²SCAN+rVV10's least direct gap, at the zone-boundary point k = (0.5, 0.5, 0), is allowed: its Kane energy 2|p|²/m is 4.33 eV, as a mean over polarisations (6.5 across c and 0.00 along c). Another strong transition lies only 0.07 eV higher, and isn't counted.", "Some polarisation reaches 1 per μm at 1.67 eV, and at 3.24 eV all of them do, a spread of 1.57 eV. By axis, it is first reached at 1.67 eV across c and 3.24 eV along c.", "Up to 9 eV, the mean ε₂, smoothed by 0.1 eV, has peaks of 4.3 at 3.2 eV, 3.8 at 5.5 eV and 3.2 at 7.9 eV.", "Light of 589 nm lies above the direct gap, so the index there is the real part of a complex one, which we haven't tested and which can change fast with the wavelength. The mean index doesn't rise from 656 nm to 486, where it is 2.44 and 2.27, so it has no Abbe number.", "The mean indices, the absorption, its onsets and the efficiency are from n and k averaged over the three principal polarisations, whose permittivities are the eigenvalues of the complex tensor. The electronic permittivity is the mean of those eigenvalues in the static limit, and so needn't be the mean index squared. At 589 nm the three polarisations have indices of 2.02, 2.45 and 2.45, and coefficients 4πk/λ of 0.01, 15 and 15 per μm. Where the polarisations differ much, a real film or powder can be far from their mean, depending on its grains' size and orientation.", "Sunlight (AM1.5G) offers 23.2 mA/cm² above the band gap of 1.67 eV, of which a film 500 nm thick on a mirror, with no reflection at its front, absorbs 23.1. With only the radiative loss of a perfect absorber with that gap, a film's efficiency would be 29.3%.", "Spin–orbit coupling, which is left out, narrows the band gap by 0.07 eV, and may move the onsets by as much."]}, "run_times": {"this_property": ["HSE06 single point with band energies (7 atoms, 75 k-points, bands at 2 k-points): 18 s on 16 vCPUs (Intel Xeon).", "r²SCAN+rVV10 single point with independent-particle optics (7 atoms, 75 k-points, 74 bands, k·p interpolation between the k-points): 31 s on 4 vCPUs (Intel Xeon).", "r²SCAN+rVV10 single point with independent-particle optics (7 atoms, 75 k-points, 1 k-point for the optics, 13 empty bands): 25 s on 4 vCPUs (Intel Xeon).", "Together these used 8.5 vCPU-minutes."]}}